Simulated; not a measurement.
{"formula": "C13H20N2O", "space_group": "P-1", "property": "doping limits", "method": {"name": "r²SCAN+rVV10 supercells of the charged native defects, at one k-point, corrected for their size, and set against HSE06's band edges", "program": "VASP 6.6.1, with our DFT code for the band edges and the permittivity, and pydefect 0.10.1 for the correction", "known_error": "Where two crystals' limits differed by 0.75 eV or more, the one with the lower value had reached the higher measured carrier density in 26 of 26 p-type pairs, mostly against three oxides, and 36 of 47 n-type ones, and in wide gaps the limits can be too hopeful by 0.7 eV or more."}, "notes": ["A limit is the Fermi level at which the first of these native defects costs nothing, and says nothing of whether a dopant dissolves or is shallow.", "The remaining notes are on the crystal's structure and ground state.", "In a crystal of molecules, the gap in r²SCAN+rVV10 was typically 35 to 45% narrower than by G₀W₀ in our tests."], "caution": "Some of these results are doubtful; see the notes after them.", "structure": {"cell": {"a": 6.942, "b": 8.027, "c": 10.861, "alpha": 89.12, "beta": 87.48, "gamma": 67.04}, "sites": [["C", "2i", 0.096, 0.2055, 0.2237], ["C", "2i", 0.1454, 0.7056, 0.7964], ["C", "2i", 0.1772, 0.6053, 0.9201], ["C", "2i", 0.1994, 0.2007, 0.4363], ["C", "2i", 0.2024, 0.3397, 0.2365], ["C", "2i", 0.1994, 0.3736, 0.3754], ["C", "2i", 0.2043, 0.8081, 0.2443], ["C", "2i", 0.2061, 0.9217, 0.3525], ["C", "2i", 0.2297, 0.8514, 0.8047], ["C", "2i", 0.2637, 0.5712, 0.6937], ["C", "2i", 0.2653, 0.9331, 0.9078], ["C", "2i", 0.3328, 0.0709, 0.8671], ["C", "2i", 0.3373, 0.0689, 0.7401], ["H", "2i", 0.0769, 0.8745, 0.183], ["H", "2i", 0.0598, 0.4899, 0.4044], ["H", "2i", 0.081, 0.6926, 0.9946], ["H", "2i", 0.0857, 0.2262, 0.514], ["H", "2i", 0.1252, 0.4639, 0.1849], ["H", "2i", 0.137, 0.4872, 0.9151], ["H", "2i", 0.1672, 0.1151, 0.1456], ["H", "2i", 0.1956, 0.6838, 0.2798], ["H", "2i", 0.2147, 0.4575, 0.6941], ["H", "2i", 0.2409, 0.6332, 0.6024], ["H", "2i", 0.2436, 0.8974, 1.0019], ["H", "2i", 0.2648, 0.9062, 0.6132], ["H", "2i", 0.3412, 0.5585, 0.9439], ["H", "2i", 0.3529, 0.7728, 0.1916], ["H", "2i", 0.3347, 0.3999, 0.4019], ["H", "2i", 0.3535, 0.1162, 0.4694], ["H", "2i", 0.3634, 0.2763, 0.1995], ["H", "2i", 0.3757, 0.1585, 0.9245], ["H", "2i", 0.3833, 0.1483, 0.6731], ["H", "2i", 0.4312, 0.5168, 0.7094], ["O", "2i", 0.2689, 0.8473, 0.4526], ["N", "2i", 0.15, 0.1012, 0.3386], ["N", "2i", 0.2755, 0.9356, 0.7035]], "relaxed_in": "r²SCAN+rVV10", "starting_structure": "a measured one from the Crystallography Open Database"}, "values": {"host_band_gap_eV": 5.29, "p_type_limit_above_valence_band_eV": 0.87, "n_type_limit_below_conduction_band_eV": 1.88, "growth_for_these_limits": "the only one that competing phases leave"}, "ground_state": {"method": "r²SCAN+rVV10", "program": "our DFT code", "energy_above_hull_meV_per_atom": 108, "magnetic_order": "none"}, "notes_on_the_results": {"notes": ["The limits are from vacancies of C, H, O and N; interstitial C, H, O and N; the antisites C on H, C on O, C on N, H on C, H on O, H on N, O on C, O on H, O on N, N on C, N on H and N on O. Of the sites of C and H, only three each were calculated. Net charges are in brackets, with any spin. The elements' usual charges are no guide here, so each is taken with its electrons paired at growing charges of both signs, up to one that is too great for it, and beyond 4 only as far as its ions' full charges lead. Unpaired electrons are tried where one of those states has a level for them. A listed state needn't be the defect's stable one anywhere in the gap, and at a high charge may include carriers that the host traps beside it. A defect that rebuilds its bonds in a way that wasn't calculated may cost less, which would make a limit too hopeful. The supercell has 216 atoms, and its images lie 12.5 Å apart. There, at one mean-value k-point, away from Γ, VASP relaxed 379 defect structures with PBEsol, and then, with r²SCAN+rVV10, each defect's best at each charge that it held. A relaxation stops, often at its first step in the second functional, once it is predicted to gain under 4 meV more in the first or 8 meV in the second, and that gain is counted. One that runs out of steps may have up to 50 meV left. The size correction (after Kumagai and Oba) uses a static permittivity of 2.9 to 3.1 by axis.", "Aligned by the mean electrostatic potential, HSE06's valence-band top lies 0.40 eV below r²SCAN+rVV10's, and its conduction-band bottom 0.50 eV above r²SCAN+rVV10's, whose gap is 4.39 eV with the supercell's settings. The chemical potentials are bounded by the crystal's competing phases, calculated in our DFT code with r²SCAN+rVV10 at 0 K, and by H₂, N₂ and O₂ at 1000 K and 1 bar, with free energies from CODATA and the NIST-JANAF tables. Any lower form of its own formula is ignored. These energies put the crystal 108 meV per atom above its competing phases of other formulas, so it is taken as level with them, which narrows the chemical potentials' range or fixes them. No growth is in equilibrium with so unstable a crystal. Its own atoms' chemical potentials are on average 0.11 eV higher than those that are used, and one element's may be many times that, which could shift a limit either way.", "p-type limit: 0.87 eV, counted from the valence-band top into the gap. With the Fermi level there, N on C (+) costs nothing. This is with chemical potentials, counted from the elements at 0 K, of 0.00 eV for C, −0.32 eV for H, −2.62 eV for O and −0.49 eV for N, in equilibrium with elemental C, solid CH₄ from the Materials Project, solid NH₃ from the Materials Project and solid NH₃·H₂O. By these energies the crystal can't form from H₂, N₂ and O₂ at 1000 K and 1 bar (−0.71 eV for H, −1.03 eV for N and −1.10 eV for O).", "In that growth, with the Fermi level at the valence-band top, the formation energies, in the order in which the donors would pin it, are −0.87 eV for N on C (+), −0.20 eV for H on O (+), −0.14 eV for interstitial H (+), 1.07 eV for O on C (2+), 0.58 eV for O on N (+), 0.70 eV for the H vacancy (+), 0.76 eV for C on N (+), 0.81 eV for H on C (+), 3.04 eV for interstitial C (2+), 1.74 eV for the O vacancy (+, spin 1/2), 1.84 eV for O on H (+), 2.21 eV for interstitial C (+, spin 1/2), 5.08 eV for H on N (2+), 2.64 eV for interstitial N (+), 2.68 eV for N on O (+), 2.88 eV for interstitial O (+, spin 1/2), 3.69 eV for H on N (+, spin 1/2) and 4.41 eV for C on H (+). Where a defect costs more at a greater charge, by these energies it never takes that charge with the Fermi level in the gap. For the C vacancy (2+), the N vacancy (+), a lower form of C on H (+), C on H (3+), a lower form of H on C (+), a lower form of H on N (2+) and O on C (+) there is only a rough estimate from PBEsol, by which each would pin the Fermi level later. N on C (+) has 1 H at 1.02 Å, where C had 1 H at 1.08 Å.", "n-type limit: 1.88 eV, counted from the conduction-band bottom into the gap. With the Fermi level there, H on C (−) costs nothing. This is in the same growth.", "In that growth, with the Fermi level at the conduction-band bottom, the formation energies, in the order in which the acceptors would pin it, are −1.88 eV for H on C (−), −1.54 eV for C on N (−), −1.47 eV for N on O (−), −1.27 eV for interstitial H (−), −0.90 eV for the C vacancy (−, spin 1/2), −0.88 eV for O on H (−), −0.80 eV for N on C (−), −0.96 eV for the C vacancy (2−), −0.20 eV for O on C (−, spin 1/2), −0.37 eV for interstitial C (2−), −0.25 eV for O on C (2−), 0.03 eV for the H vacancy (−), 0.38 eV for N on H (2−), 0.27 eV for interstitial C (−, spin 1/2), 0.78 eV for C on O (2−), 0.57 eV for interstitial N (−), 1.71 eV for C on H (2−, spin 1/2), 3.36 eV for C on H (3−), 1.22 eV for N on H (−, spin 1/2), 1.23 eV for O on N (−) and 1.25 eV for C on O (−, spin 1/2). Where a defect costs more at a greater charge, by these energies it never takes that charge with the Fermi level in the gap. For the O vacancy (2−), the N vacancy (−), interstitial O (2−), a lower form of interstitial N (−), C on H (−), a lower form of C on H (3−), H on C (3−), H on O (−), H on N (2−), a lower form of O on N (−), O on N (3−) and a lower form of N on H (2−) there is only a rough estimate from PBEsol, by which each would pin the Fermi level later. H on C (−) has 1 C at 1.10 Å, where C had 1 H at 1.09 Å (of which 1 H is now 2.05 Å away), and lies 0.9 Å off the site, and one H atom has moved 1.5 Å off its site.", "HSE06 often falls short in a gap this wide. DD-RSH-CAM, a hybrid whose exact exchange follows the crystal's screening in r²SCAN, puts the band edges 7.2 eV apart, by our DFT code and without spin–orbit coupling. In oxides that is often 0.5 eV or more too wide. With its edges in place of HSE06's, the same defects would give a p-type limit of 1.78 eV and an n-type limit of 2.91 eV. In our tests on four oxides and nitrides, published n-type limits lay within about 0.2 eV of DD-RSH-CAM's, and three p-type ones between the two hybrids'.", "The C vacancy (4+), the C vacancy (3+), the H vacancy (3+), the H vacancy (2+), the O vacancy (2+), the N vacancy (3+), the N vacancy (2+), interstitial C (4+), interstitial C (3+), interstitial H (3+), interstitial H (2+), interstitial O (2+), interstitial N (3+), interstitial N (2+), C on O (2+), C on O (+), C on N (3+), C on N (2+), H on C (3+), H on C (2+), H on O (3+), H on O (2+), H on N (4+), H on N (3+), O on C (4+), O on C (3+), O on H (3+), O on H (2+), O on N (3+), O on N (2+), N on C (3+), N on C (2+), N on H (2+), N on H (+), N on O (3+) and N on O (2+) are left out, since each doesn't hold that charge here, and takes electrons from the valence band or from distant atoms. The C vacancy (4−), the C vacancy (3−), the H vacancy (3−), the H vacancy (2−), the O vacancy (4−), the O vacancy (3−), the N vacancy (3−), the N vacancy (2−), interstitial C (4−), interstitial C (3−), interstitial H (3−), interstitial H (2−), interstitial O (4−), interstitial O (3−), interstitial N (3−), interstitial N (2−), C on O (4−), C on O (3−), C on N (3−), C on N (2−), H on O (3−), H on O (2−), H on N (4−), H on N (3−), O on C (4−), O on C (3−), O on H (3−), O on H (2−), N on C (3−), N on C (2−), N on H (4−), N on H (3−), N on O (3−) and N on O (2−) are left out, since each doesn't hold that charge here, and gives electrons to the conduction band or to distant atoms. Whether a defect holds a charge was tested only in PBEsol or r²SCAN, so a state that is left out might be held with the Fermi level between r²SCAN's band edge and HSE06's. One of the runs for each of interstitial C (2+) and interstitial N (+) gave no usable energy, so a cheaper form may have been missed.", "The remaining notes are on the crystal's structure and ground state.", "Its volume ends 6% smaller than in the measured structure from which it began. The calculation leaves out thermal and zero-point expansion."]}, "run_times": {"this_property": ["Our DFT code, r²SCAN single point, 2 runs (72 atoms): 5 s (18 k-points) and 18 s (80 k-points) on 16 vCPUs (AMD EPYC).", "Our DFT code, r²SCAN single point with band energies, 4 runs (72 atoms): from 13 s (18 k-points, bands at 46 k-points) to 25 s (48 k-points, bands at 4 k-points) on 16 vCPUs, summing to 68 s.", "Our DFT code, HSE06 single point with band energies (72 atoms, 12 k-points, bands at 2 k-points): 5.1 min on 16 vCPUs (Intel Xeon).", "Our DFT code, r²SCAN DFPT Γ-point phonons, permittivity and Born charges with their ground state (72 atoms, 18 k-points, further k-points of its own for the field's response): 3.5 min on 16 vCPUs (Intel Xeon).", "pydefect, finite-size charge corrections, 416 runs: 2 to 5 s each on 4 vCPUs, summing to 16 min.", "Our DFT code, r²SCAN DFPT permittivity and Born charges with their ground state (72 atoms, 18 k-points, further k-points of its own for the field's response): 44 s on 16 vCPUs (Intel Xeon).", "Our DFT code, RPA@r²SCAN dielectric matrix at one q-point with its ground state (72 atoms, 2 k-points, 2,323 empty bands, 100 eV screening cutoff): 3.2 min on 16 vCPUs (Intel Xeon).", "Our DFT code, DD-RSH-CAM single point (72 atoms, 12 k-points): 4.2 min on 16 vCPUs (Intel Xeon).", "Our DFT code, DD-RSH-CAM's screened stand-in single point with band energies (72 atoms, 12 k-points, bands at 2 k-points): 4.2 min on 16 vCPUs (Intel Xeon).", "Its runs, timed or not, include those on the perfect crystal, and any on an element, but not those behind its hull of competing phases."]}}